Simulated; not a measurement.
{"formula": "Na3AlV2O8", "space_group": "P-3m1", "property": "effective masses", "method": {"name": "r²SCAN without spin–orbit coupling or phonons, as the bare bands' conductivity masses, averaged over each edge's carriers at 300 K", "program": "The DFT code and BoltzTraP2 26.3.1"}, "notes": ["A carrier's mass is the harmonic mean over directions.", "The distance to the next band is the least at one k-point, among the states within 0.1 eV of the edge.", "The remaining notes are on the crystal's structure and ground state.", "In a chromate or an alkali metal's vanadate, the gap in r²SCAN can be too wide, as four were by 15 to 23% in our tests."], "caution": "Some of these results are doubtful; see the notes after them.", "structure": {"cell": {"a": 5.395, "c": 6.676}, "sites": [["Na", "1a", 0, 0, 0], ["Na", "2d", "1/3", "2/3", 0.342], ["Al", "1b", 0, 0, 0.5], ["V", "2d", "1/3", "2/3", 0.7688], ["O", "2d", "1/3", "2/3", 0.0153], ["O", "6i", 0.1627, 0.8373, 0.6698]], "relaxed_in": "r²SCAN", "starting_structure": "a calculated one from the Alexandria database"}, "values": {"electron_mass_mₑ": 7.1, "electron_masses_by_direction_mₑ": {"in the ab plane": 6.2, "along c": 9.9}, "electron_density_of_states_mass_mₑ": 16, "effective_density_of_conduction_states_at_300_K_per_cm3": 1.7e+21, "conduction_bottom_at": "Γ", "distance_to_the_next_conduction_band_eV": 0.0, "hole_mass_mₑ": 2.6, "hole_masses_by_direction_mₑ": {"in the ab plane": 1.9, "along c": 12}, "hole_density_of_states_mass_mₑ": 6.1, "effective_density_of_valence_states_at_300_K_per_cm3": 3.8e+20, "valence_top_at": "Γ", "distance_to_the_next_valence_band_eV": 0.07}, "ground_state": {"method": "r²SCAN", "program": "dft", "energy_above_hull_meV_per_atom": 15, "magnetic_order": "none"}, "notes_on_the_results": {"notes": ["Two bands meet at the conduction bottom, to within 5 meV."], "on_the_method": {"known_error": "We have no test on bands as narrow as its electrons', whose masses depend strongly on the functional, and whose real carriers often hop as small polarons, while in our tests the holes' masses of nine semiconductors were 13% off HSE06's."}}, "run_times": {"this_property": ["r²SCAN single point with band energies (14 atoms, 72 k-points, bands at 50 k-points): 17 s on 4 vCPUs (Intel Xeon).", "r²SCAN single point with band energies, 4 runs (14 atoms, 72 k-points): from 7 s (bands at 278 k-points) to 10 s (bands at 320 k-points) on 16 vCPUs (Intel Xeon), summing to 35 s.", "BoltzTraP2, band interpolation and Boltzmann transport (14 atoms, 9 bands, 501 irreducible k-points): 9 s on 4 vCPUs (AMD EPYC).", "Together these used 11 vCPU-minutes."]}}